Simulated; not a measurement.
{"formula": "CsNpCl6", "space_group": "R-3m", "property": "band gap", "method": {"name": "HSE06, without phonons or spin–orbit coupling", "program": "dft", "known_error": "We have no test on such magnets, and in our tests on four magnetic dioxides of actinides HSE06 missed the measured gap by 0.3 eV on average."}, "notes": ["Whether the gap is direct is judged in the zone of the magnetic cell, which is twice as large as the crystal's primitive cell and folds its bands.", "HSE06 with spin–orbit coupling isn't set up here for magnets.", "Spin–orbit coupling, which is left out, splits a partly filled f shell, and may change this gap markedly.", "The remaining notes are on the crystal's structure and ground state.", "A partly filled 5f shell has several states in r²SCAN, and a calculation can end in one that is up to 0.1 eV per atom above the lowest, with another gap and another ranking of the magnetic orders.", "The ground state's moments on neptunium are the spins alone, without the orbital moments that spin–orbit coupling brings. The real moments on neptunium, and their order, may be quite different, or they may vanish.", "r²SCAN puts the filled 5f levels of neptunium too high and the empty ones too low, so the real gap may be much wider than r²SCAN's, as it was by 1.5 to 2 eV in our tests of three dioxides.", "r²SCAN+rVV10 can choose the wrong magnetic order, or give one to a crystal that really has none."], "caution": "The crystal's structure or ground state is in some doubt; see the notes after the results.", "values": {"band_gap_eV": 2.49, "gap_type": "indirect", "least_direct_gap_eV": 2.58, "band_gap_with_spin_orbit_eV": null}, "structure": {"cell": {"a": 9.819, "c": 9.097}, "sites": [["Cs", "3a", 0, 0, 0], ["Np", "3b", 0, 0, 0.5], ["Cl", "18h", 0.1199, 0.8801, 0.6621]], "relaxed_in": "r²SCAN+rVV10", "starting_structure": "a calculated one from the Alexandria database"}, "ground_state": {"method": "r²SCAN+rVV10", "program": "dft", "energy_above_hull_meV_per_atom": 13, "band_gap_eV": 0.98, "magnetic_order": "antiferromagnetic"}, "notes_on_the_results": {"notes": ["The remaining notes are on the crystal's structure and ground state.", "In its magnetic order, a distortion strains the crystal by up to 1.8% and shifts atoms by up to 0.02 Å, which is averaged out in the structure that is given."]}, "run_times": {"this_property": ["HSE06 single point with band energies (16 atoms, 20 k-points, bands at 7 k-points, spin-polarised): 9.5 min on 16 vCPUs (AMD EPYC).", "HSE06 single point with band energies (16 atoms, 20 k-points, bands at 7 k-points, spin-polarised): 6.5 min on 32 vCPUs (AMD EPYC).", "PBEsol+U single point, 2 runs (16 atoms, 6 k-points, spin-polarised): 18 to 35 s each on 4 vCPUs (Intel Xeon).", "PBEsol+U search for the lowest filling of the orbitals (16 atoms, 6 k-points, spin-polarised, light settings): 65 s on 4 vCPUs (Intel Xeon).", "Together these used 6.1 vCPU-hours."]}}